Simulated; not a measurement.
{"material": "amorphous Si₇₅Na₁₄Ti₁₁ oxide", "family": "silicate glasses and oxynitrides", "design": {"base": "Si", "second": "Ti", "second_percent": 11, "third": "Na", "third_percent": 14, "fourth": null, "fourth_percent": 0, "nitrogen": 0}, "nominal_atomic_percent": {"Na": 5.02, "O": 64.16, "Si": 26.88, "Ti": 3.94}, "method": "One cell of this glass, which learned potentials quenched from the melt and DFT then relaxed. One cell's values scatter about the glass's. Springs kept the hot anions from pairing. So fast a quench leaves more disorder than a real glass has, and the composition may really crystallise or unmix. VASP then calculated the cells in r²SCAN+rVV10 at one k-point, without spin. A cell counts as relaxed if no force is over 0.15 eV/Å. A learned potential proposes how the ions follow a strain or a field, and directions in which it slides are pinned. That can leave one cell's modulus a fifth too high. The moduli are Voigt's averages, an upper bound. Neighbours are counted within 1.32 times the cation's usual distance to its three nearest anions, and their means are over the cations. The mean bond length averages each kind of bond's median. The formation energy is from the elements' crystals and molecules, whose runs had their own cutoff and k-meshes, with no correction. The electrons' responses are plain r²SCAN's. The spectrum is of independent electrons on a finer mesh, with the empty bands raised by HSE06's shift. Tauc's line is fitted where α is 30,000 to 100,000 per cm, and no gap is given where it ends well below the cells' lowest transitions. The index is at 633 nm, from ε∞ in a finite field, with that spectrum's dispersion.", "check_against_measurements": {"summary": "Against measurements on dense films and bulk glasses of oxides and oxynitrides, this method's mean error, and its root-mean-square error in a change, were: density 1% low and 5% (45 cases); Young's modulus 18% low and 21% (29 cases); index 1% high and 3% (34 cases); dielectric constant κ 3% low and 37% (76 cases); Tauc gap 13% low and 23% (31 cases, and 1 with no value). Over amorphous materials of all sorts, they were 1% high and 2% for 50 bond lengths, and 1% high and 13% for 53 coordination numbers. No formation energy or thermal conductivity was compared.", "properties": {"density": {"bar": "met", "least_change_taken_as_resolved": "12%"}, "Young's modulus": {"bar": "missed, with an error in a change of 21% (23% among films), against a bar of 11% and 64% for predicting no change", "least_change_taken_as_resolved": "26%"}, "refractive index": {"bar": "missed, with an error in a change of 4.1% among films, against a bar of 3.5% and 19% for predicting no change", "least_change_taken_as_resolved": "7%"}, "dielectric constant κ": {"bar": "missed, with an error in a change of 37% (45% among films), against a bar of 15% and 90% for predicting no change", "least_change_taken_as_resolved": "57%"}, "Tauc gap": {"bar": "missed, with an error in a change of 23%, against a bar of 9% and 39% for predicting no change", "least_change_taken_as_resolved": "26%"}, "mean bond length": {"bar": "missed, with an error in a change of 2.7% among films, against a bar of 2% and 22% for predicting no change", "least_change_taken_as_resolved": "4%"}, "mean coordination number": {"bar": "missed, with an error in a change of 13% (15% among films), against a bar of 10% and 69% for predicting no change", "least_change_taken_as_resolved": "17%"}}}, "atoms_in_the_cell": {"Na": 6, "O": 65, "Si": 27, "Ti": 4}, "density_g_per_cm3": 2.437, "youngs_modulus_gpa": 60.575, "mean_coordination": 4.216, "mean_bond_length_angstrom": 1.809, "formation_energy_ev_per_atom": -2.944, "static_dielectric_constant": 5.606, "refractive_index": 1.562, "tauc_gap_ev": 5.265, "bulk_modulus_gpa": 28.777, "shear_modulus_gpa": 26.356, "electronic_dielectric_constant": 2.396, "hse06_gap_between_levels_at_gamma_ev": 4.027, "failures": [], "structure_from_the_learned_potential": {"cubic_cell_side_angstrom": 11.348, "positions_angstrom": {"Na": [[10.623, 11.335, 2.416], [3.554, 2.218, 5.882], [0.539, 2.562, 10.793], [1.125, 6.492, 10.193], [2.473, 0.906, 0.98], [6.793, 6.008, 5.936]], "O": [[5.803, 6.203, 3.914], [5.135, 8.614, 0.109], [10.418, 8.383, 4.959], [7.065, 6.353, 1.218], [6.723, 2.355, 3.732], [3.462, 8.638, 4.858], [4.941, 8.325, 2.612], [6.324, 3.878, 1.597], [4.019, 0.897, 7.978], [7.104, 3.889, 8.926], [7.354, 0.592, 5.597], [11.278, 6.822, 7.875], [0.384, 1.81, 1.488], [0.942, 4.078, 2.924], [9.452, 9.865, 9.625], [4.762, 7.233, 6.615], [11.148, 0.64, 9.105], [6.91, 9.057, 9.573], [4.739, 7.575, 9.2], [9.113, 1.132, 7.424], [10.128, 3.227, 3.302], [4.568, 3.914, 3.595], [9.196, 10.508, 0.84], [0.9, 4.37, 9.44], [4.478, 5.711, 1.682], [10.657, 5.835, 4.263], [4.49, 10.18, 9.48], [2.584, 6.626, 8.114], [11.28, 2.694, 7.534], [5.811, 11.299, 3.541], [2.645, 8.665, 1.169], [4.709, 2.922, 9.454], [0.485, 9.215, 10.228], [5.579, 5.112, 10.7], [3.091, 0.542, 4.649], [4.93, 5.192, 8.151], [6.156, 8.725, 5.038], [4.795, 1.786, 1.969], [8.743, 7.676, 8.392], [9.466, 2.697, 9.451], [7.497, 9.169, 2.365], [11.003, 9.547, 7.304], [1.627, 10.646, 2.712], [3.122, 6.112, 4.003], [10.141, 5.465, 1.796], [1.22, 4.785, 6.777], [9.545, 7.542, 11.284], [2.181, 10.329, 8.19], [0.858, 10.376, 5.117], [9.342, 5.105, 8.368], [4.545, 9.873, 6.908], [9.139, 6.444, 6.213], [2.553, 1.529, 10.227], [1.511, 7.202, 5.788], [1.419, 8.016, 3.337], [8.299, 7.116, 3.878], [8.668, 4.772, 10.868], [6.642, 0.011, 1.08], [11.343, 9.104, 1.446], [0.651, 1.408, 4.017], [8.327, 0.266, 3.059], [2.564, 2.924, 7.894], [4.157, 10.644, 1.503], [7.977, 10.078, 7.416], [9.646, 10.79, 5.464]], "Si": [[5.573, 4.247, 9.334], [5.329, 0.25, 2.018], [8.645, 4.091, 9.406], [9.672, 6.541, 7.74], [3.765, 10.659, 8.104], [5.349, 8.893, 9.9], [7.114, 0.798, 4.029], [8.526, 11.3, 6.507], [5.603, 2.988, 2.736], [10.864, 9.745, 5.706], [0.266, 2.526, 2.885], [1.682, 0.109, 4.193], [2.401, 7.482, 4.478], [4.223, 9.007, 1.364], [10.255, 1.768, 8.357], [5.859, 5.291, 0.924], [1.301, 6.344, 7.112], [8.293, 9.2, 8.749], [4.741, 8.7, 5.83], [3.393, 2.039, 9.017], [4.459, 5.545, 3.32], [10.777, 4.732, 3.1], [1.127, 3.709, 8.027], [7.915, 10.607, 1.787], [1.421, 9.118, 2.161], [4.216, 6.646, 8.025], [9.629, 6.995, 4.747]], "Ti": [[6.6, 7.936, 3.421], [0.447, 10.283, 8.776], [8.841, 6.085, 0.724], [10.241, 9.219, 11.265]]}}, "structure_relaxed_by_dft": {"cubic_cell_side_angstrom": 11.317, "positions_angstrom": {"Na": [[10.579, 11.288, 2.417], [3.511, 2.242, 5.832], [0.552, 2.621, 10.784], [1.075, 6.543, 10.175], [2.44, 0.849, 0.946], [6.814, 6.107, 5.923]], "O": [[5.797, 6.152, 3.918], [5.105, 8.56, 0.105], [10.399, 8.392, 4.913], [7.028, 6.341, 1.26], [6.678, 2.317, 3.701], [3.449, 8.647, 4.82], [4.913, 8.262, 2.611], [6.272, 3.853, 1.581], [3.989, 0.913, 7.936], [7.092, 3.865, 8.936], [7.333, 0.584, 5.582], [11.251, 6.828, 7.909], [0.372, 1.783, 1.468], [0.975, 4.064, 2.878], [9.465, 9.837, 9.572], [4.721, 7.216, 6.562], [11.133, 0.62, 9.103], [6.918, 9.076, 9.591], [4.779, 7.581, 9.134], [9.072, 1.119, 7.446], [10.122, 3.237, 3.287], [4.521, 3.875, 3.599], [9.169, 10.491, 0.812], [0.874, 4.394, 9.407], [4.437, 5.686, 1.702], [10.681, 5.837, 4.243], [4.496, 10.177, 9.454], [2.591, 6.598, 8.121], [11.242, 2.675, 7.522], [5.775, 11.224, 3.528], [2.613, 8.591, 1.159], [4.683, 2.928, 9.44], [0.499, 9.164, 10.214], [5.546, 5.132, 10.675], [3.126, 0.555, 4.563], [4.946, 5.187, 8.116], [6.165, 8.675, 5.007], [4.741, 1.755, 1.956], [8.688, 7.641, 8.379], [9.463, 2.692, 9.472], [7.474, 9.107, 2.314], [10.982, 9.506, 7.284], [1.596, 10.586, 2.692], [3.112, 6.085, 4.054], [10.158, 5.482, 1.774], [1.181, 4.798, 6.752], [9.477, 7.527, 11.218], [2.188, 10.277, 8.162], [0.899, 10.358, 5.12], [9.323, 5.085, 8.357], [4.555, 9.86, 6.875], [9.16, 6.445, 6.196], [2.515, 1.535, 10.186], [1.51, 7.236, 5.821], [1.399, 7.96, 3.338], [8.299, 7.072, 3.85], [8.63, 4.781, 10.867], [6.595, 11.307, 1.063], [11.276, 9.031, 1.451], [0.663, 1.4, 3.994], [8.29, 0.23, 3.045], [2.556, 2.955, 7.864], [4.112, 10.579, 1.494], [7.966, 10.025, 7.372], [9.658, 10.801, 5.455]], "Si": [[5.56, 4.246, 9.317], [5.28, 0.221, 2.009], [8.632, 4.081, 9.41], [9.649, 6.527, 7.736], [3.767, 10.636, 8.072], [5.352, 8.886, 9.879], [7.075, 0.764, 4.014], [8.511, 11.271, 6.492], [5.551, 2.958, 2.72], [10.861, 9.733, 5.688], [0.277, 2.518, 2.861], [1.701, 0.104, 4.158], [2.391, 7.47, 4.492], [4.192, 8.941, 1.362], [10.229, 1.747, 8.367], [5.82, 5.283, 0.935], [1.296, 6.35, 7.127], [8.277, 9.177, 8.725], [4.74, 8.69, 5.786], [3.371, 2.051, 8.985], [4.435, 5.513, 3.343], [10.789, 4.735, 3.078], [1.105, 3.716, 7.999], [7.879, 10.558, 1.759], [1.393, 9.052, 2.154], [4.221, 6.636, 7.99], [9.634, 6.985, 4.721]], "Ti": [[6.589, 7.873, 3.383], [0.457, 10.234, 8.76], [8.809, 6.094, 0.751], [10.204, 9.193, 11.225]]}}, "run_times": ["melt and quench on the learned potential PET-MAD-S 1.6 (with VASP's single points, to correct its pressure), 6 runs (99 to 102 atoms): 6,719 to 8,616 s each on 4 vCPUs (AMD EPYC).", "r²SCAN+rVV10 relaxation in VASP, 6 runs (99 to 102 atoms): 888 to 2,332 s each on 16 vCPUs (AMD EPYC, Intel Xeon).", "r²SCAN response to a field in VASP, 4 runs (99 to 102 atoms): 1,654 to 2,892 s each on 16 vCPUs (AMD EPYC).", "r²SCAN response to a field in VASP (again, by damped steps, as the Born charges had missed their sum rule), 3 runs (99 to 102 atoms): 1,359 to 2,793 s each on 16 vCPUs (AMD EPYC, Intel Xeon).", "r²SCAN+rVV10 force constants in VASP, 4 runs (99 to 102 atoms): 1,002 to 2,039 s each on 16 vCPUs (AMD EPYC, Intel Xeon).", "r²SCAN+rVV10 elastic constants in VASP, 6 runs (99 to 102 atoms): 1,692 to 3,049 s each on 16 vCPUs (AMD EPYC, Intel Xeon).", "HSE06 levels in VASP, 4 runs (99 to 102 atoms): 157 to 236 s each on 16 vCPUs (AMD EPYC, Intel Xeon).", "r²SCAN optical spectrum in VASP, 4 runs (99 to 102 atoms): 558 to 905 s each on 16 vCPUs (AMD EPYC, Intel Xeon)."]}